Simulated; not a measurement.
{"step": "Ti(NH2)Br4* → Ti(HBr)(NH)Br3*", "face": "TiN(100)", "about": "Part of a network of reactions for the thermal atomic layer deposition of TiN on itself. The slab was cut from the crystal at rev-vdW-DF2's lattice (a = 4.230 Å), and is 6.4 Å thick, with its lowest 50% of atoms held and N and Ti outermost. In rev-vdW-DF2 it had the lowest surface energy of 6 endings with the film's own formula, of 6 low-index faces that aren't polar, each in its smallest cell. In rev-vdW-DF2's tests of this slab with Cl, CO and an adatom, a finer k-mesh than the energies' moved an energy of adsorption by up to 0.03 eV (1.4%), a wider cell (where the site was the same) by 0.010 eV (0.5%), and more held layers by 0.12 eV (6.2%), where the percentages are of those energies' mean size. Its low work function can bring the program's warning of density in the vacuum, but 7.5 Å more vacuum moved the energies of NH₃, NH₂ and Br by under 0.001 eV (0.1% of their binding). Vibrations are taken on a rigid slab, so by the reduced mass the stretch of a bond to one of its N, other than H's, can be a quarter or more too low.", "method": "Plane-wave PAW DFT in our DFT code. rev-vdW-DF2 made the structures and vibrations, from starts that learned potentials proposed, and r²SCAN+rVV10, optB88-vdW and RPBE are single points on those structures. optB88-vdW is close kin to rev-vdW-DF2, so their agreement shows little, and RPBE has no dispersion, so it binds large fragments too weakly. A star marks what is adsorbed. Each fragment is alone in its cell on a clean face, where a film that grows is crowded and rough. Energies are electronic, with no zero-point energy unless they say so. The slab is Ti48N48, with its lowest 48 atoms held, in a cell of 1.07 nm² by 25 Å, with a dipole correction. Its k-mesh is 2×2 shifted for structures and 3×3 for energies, which are extrapolated from a Gaussian smearing of 0.2 eV. Each energy had a search for lower electronic states. rev-vdW-DF2's also tested for a magnet, and the other methods have spin only where it found one. Wavenumbers are with the slab held still, so by the reduced mass the stretch of a bond to one of its atoms is too low, by up to about half where that atom is much the lighter. Reactants and products are each at their lowest found, and apart, from runs that aren't among those timed here. Atoms count as bonded within 1.22 times the sum of their covalent radii plus 0.1 Å, and hollows of different stacking aren't told apart.", "search": "The learned potential PET-MAD began 18 scans and 40 guesses with the bonds half made, and refined the lowest, which it also tried at 24 other places. Another learned potential climbed from 32 copies of the lowest tops. DFT tried 1 of the lowest paths, and a lower one may exist. Moves between sites and conformers are taken to be faster than the step. One calculator jumped between all these structures, which is the likely cause of any warning on its trajectory's energy.", "known_errors": ["Against 15 barriers of small molecules on Ru, Rh, Ir and NiAl, derived from measurements (three are those of functionals that match molecular beams, one of them RPBE), the mean absolute error was 0.41 eV (46% of the mean size) in rev-vdW-DF2, 0.50 (55%) in r²SCAN+rVV10, 0.35 (39%) in optB88-vdW and 0.16 (18%) in RPBE. On average rev-vdW-DF2 put the 7 from the gas 0.56 eV (77%) too low, the 5 splittings on the surface 0.29 eV (31%) too low and the 3 recombinations 0.28 eV (22%) too high. In rev-vdW-DF2, 29 differences between them of over 0.2 eV (0.87 on average) were 58% off, and 86% had the right sign. So rev-vdW-DF2 missed our pass mark (0.2 eV and 25%, with differences under 50% off and 85% right in sign). RPBE met it. Trends between faces are barely tested. No measured case had a halogen, a precursor or a large ligand, or was on Mo or a silicide.", "In all 26 whole reactions that were checked against tabulated enthalpies (of metal halides, carbonyls and RuO₄), all four methods put the way from the gaseous precursor to the film too far uphill, by a mean 1.6 to 1.9 eV a molecule (47% to 57% of the mean size). Their spread doesn't show this error, and how it's shared among the steps is unknown.", "A random 162 steps were searched again on PET-MAD alone, about three times as hard and from another seed. In rev-vdW-DF2 its top was over 0.1 eV lower (about 14% of a typical barrier) in 24, and that much higher in 11. Only 10 of the lower ones were converged saddles that lead to the products, and those were at most 0.5 eV lower.", "As a test of the program alone, VASP made r²SCAN+rVV10 single points on the same structures for 1099 steps of smaller fragments without spin. Its barriers differed from our DFT code's by a mean 0.004 eV (0.6% of their mean size), and by at most 0.03."], "outcome": "The top is a saddle that was converged on DFT's forces, with a negative curvature along its mode. DFT relaxations from its two sides gave the structures before and after it. Those could stop at 0.05 eV/Å, so either may be a shelf and no true minimum.", "top_above_the_reactants_eV": {"rev-vdW-DF2": 1.33, "r²SCAN+rVV10": 1.45, "optB88-vdW": 1.35, "RPBE": 1.24, "range": "0.21 eV, 16% of their mean size (0.12 eV without RPBE)"}, "reaction_energy_eV": {"rev-vdW-DF2": 1.22, "r²SCAN+rVV10": 1.33, "optB88-vdW": 1.23, "RPBE": 1.13, "range": "0.20 eV, 16% of their mean size (0.11 eV without RPBE)", "signs": "agree"}, "rates": {"about": "By transition-state theory, at kT/h over the highest in free energy of the top and the two sides, with no tunnelling, diffusion or count of equivalent paths. Where two fragments meet, a constant is per site, and is to be multiplied by both coverages. The adsorbate's atoms vibrate harmonically on a rigid slab, with imaginary modes and those under 50 cm⁻¹ raised to that, which understates the entropy of what is loosely bound.", "°C": [200, 300, 400], "forward": {"rev-vdW-DF2_zero_point_change_to_the_top_eV": -0.18, "rev-vdW-DF2_prefactor_over_the_top_at_300_°C_per_s": "3.2e+13", "log10_rate_constant_per_s": {"rev-vdW-DF2": [1.1, 3.4, 5.0], "r²SCAN+rVV10": [-0.2, 2.3, 4.0], "optB88-vdW": [0.9, 3.2, 4.8], "RPBE": [2.0, 4.1, 5.6], "range": [2.2, 1.8, 1.6], "range_without_RPBE": [1.3, 1.1, 1.0]}}, "backward": {"rev-vdW-DF2_zero_point_change_to_the_top_eV": -0.02, "rev-vdW-DF2_prefactor_over_the_top_at_300_°C_per_s": "3.1e+12", "log10_rate_constant_per_s": {"rev-vdW-DF2": [11.5, 11.7, 11.8], "r²SCAN+rVV10": [11.4, 11.6, 11.7], "optB88-vdW": [11.4, 11.6, 11.7], "RPBE": [11.5, 11.7, 11.8], "range": [0.1, 0.1, 0.1], "range_without_RPBE": [0.1, 0.1, 0.1]}}}, "in_rev-vdW-DF2": {"apart": {"Ti(NH2)Br4*": "Ti to 1 N and 4 Ti; Br to 1 Ti (×3); N to 1 Ti", "Ti(HBr)(NH)Br3*": "Ti to 1 N and 4 Ti; Br to 1 Ti (×3); N to 1 Ti"}, "along_the_path": {"before": {"eV_against_the_top_on_the_structures_mesh": -1.34, "parting_N6–H8_Å": 1.02, "forming_Br3–H8_Å": 3.18, "bonded": "Ti to 1 N and 4 Ti; Br to 1 Ti (×3); N to 1 Ti"}, "top": {"eV_against_the_top_on_the_structures_mesh": 0.0, "parting_N6–H8_Å": 2.17, "forming_Br3–H8_Å": 1.46, "bonded": "Ti to 1 N and 4 Ti; Br to 1 Ti (×3); N to 1 Ti"}, "after": {"eV_against_the_top_on_the_structures_mesh": -0.11, "parting_N6–H8_Å": 3.82, "forming_Br3–H8_Å": 1.44, "bonded": "Ti to 1 N and 4 Ti; Br to 1 Ti (×3); N to 1 Ti"}}, "at_the_top": {"bonds_to_the_slab_Å": {"Ti1–N(s)": [2.0], "Ti1–Ti(s)": [2.84, 3.08, 3.08, 3.19], "Br2–Ti(s)": [2.64], "Br4–Ti(s)": [2.65], "Br5–Ti(s)": [2.65], "N6–Ti(s)": [2.03]}, "own_bonds_Å": {"Ti1–Br2": 2.58, "Ti1–Br4": 2.66, "Ti1–Br5": 2.58, "Ti1–N6": 1.85, "N6–H7": 1.02, "Br3–H8": 1.46}, "bader_charge_e": -1.02, "bader_charges_e": {"Ti1": 1.73, "Br2": -0.6, "Br3": -0.17, "Br4": -0.63, "Br5": -0.6, "N6": -1.26, "H7": 0.35, "H8": 0.16}, "work_function_eV": {"clean": 3.17, "with_it": 4.41}, "d_band_centre_of_the_bonded_atoms_when_clean_eV": 0.79, "largest_move_of_a_slab_atom_Å": 0.24, "wavenumbers_cm-1": "131i 26 38 50 57 64 79 104 109 125 130 134 153 189 210 254 305 316 436 450 661 703 2288 3396", "structure_Å": "Ti1 0.00 0.00 2.12; Br2 -0.65 2.45 2.59; Br3 0.57 0.21 5.28; Br4 -2.56 -0.53 2.64; Br5 0.36 -2.50 2.60; N6 1.82 0.32 2.11; H7 2.69 0.22 2.64; H8 1.37 0.75 4.19; Ti(s) 0.23 -2.20 -0.02; Ti(s) -0.63 2.12 -0.02; Ti(s) 1.93 0.39 0.09; Ti(s) -2.34 -0.47 0.00; N(s) -0.19 -0.04 0.14"}}, "run_times": ["a search for a fragment's poses with the learned potential PET-MAD (104 atoms): 344 s on 16 vCPUs (AMD EPYC).", "a search for a step's saddles with the learned potential PET-MAD (104 atoms): 1,825 s on 16 vCPUs (Intel Xeon).", "rev-vdW-DF2 search for a saddle and its ends in our DFT code, with the learned potential PET-MAD choosing the steps (104 atoms): 759 s on 16 vCPUs (Intel Xeon).", "rev-vdW-DF2 relaxation of a slab in our DFT code (96 atoms): 72 s on 16 vCPUs (Intel Xeon).", "rev-vdW-DF2 single point on a slab in our DFT code, with a search for lower electronic states, 3 runs (96 to 104 atoms): 53 to 339 s each on 16 vCPUs (AMD EPYC, Intel Xeon).", "r²SCAN+rVV10 single point on a slab in our DFT code, with a search for lower electronic states, 2 runs (96 to 104 atoms): 141 to 146 s each on 16 vCPUs (AMD EPYC).", "optB88-vdW single point on a slab in our DFT code, with a search for lower electronic states, 2 runs (96 to 104 atoms): 53 to 227 s each on 16 vCPUs (AMD EPYC, Intel Xeon).", "RPBE single point on a slab in our DFT code, with a search for lower electronic states, 2 runs (96 to 104 atoms): 63 to 125 s each on 16 vCPUs (AMD EPYC, Intel Xeon).", "searches for saddles and their ends with a learned potential, and not DFT (104 atoms): 25 s on one shared H100.", "rev-vdW-DF2 force constants of an adsorbate by finite differences in our DFT code, 2 runs (104 atoms): 367 to 368 s each on 16 vCPUs (AMD EPYC)."]}